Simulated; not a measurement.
{"formula": "CdVO3", "space_group": "Pnma", "property": "electronic permittivity and Born charges", "method": {"name": "HSE06 perturbation theory, with the ions held, on the structure from r²SCAN+U (U = 1 eV on V), in its magnetic order", "program": "dft", "known_error": "In our tests of HSE06 on 15 magnetic insulators, beside four in which it gave no value or didn't finish, the electronic permittivity was typically 6% from the measured one, and no crystal's mean error was much over 10%, except in two compounds of Eu, whose values were 20 and 51% too high."}, "notes": ["The indices and the reflectance, at normal incidence, hold well below the gap and above the vibrations, and the polarisability is by Clausius and Mossotti's relation. A single permittivity is a mean over directions, and the single index and the reflectance follow from the mean electronic permittivity. The principal indices are listed lowest first, and the birefringence is their spread.", "Tensors have x along a and y in the plane of a and b, and a Born tensor is that of the atom at its site's listed position, with a row for each direction of the field. An element's sites are numbered in the structure's order.", "The structure's stability wasn't tested in HSE06.", "The remaining notes are on the crystal's structure and ground state.", "r²SCAN+U can choose the wrong magnetic order, or give one to a crystal that really has none.", "A U can give moments to a compound with one d electron that really has none, as it does the metal SrVO₃, and VO₂, whose ions really pair."], "caution": "Some of these results are doubtful; see the notes after them.", "values": {"electronic_permittivity": 4.03, "refractive_index": 2.01, "principal_refractive_indices": [1.989, 2.008, 2.022], "birefringence": 0.032, "reflectance_below_the_gap": 0.112, "electronic_polarisability_Å3_per_formula_unit": 8.05, "electronic_permittivity_tensor": [[4.03, 0, 0], [0, 3.96, 0], [0, 0, 4.09]], "born_charges_e": [{"site": "Cd", "mean": 2.55, "tensor": [[2.39, 0, -0.46], [0, 2.49, 0], [-0.03, 0, 2.76]]}, {"site": "V", "mean": 3.66, "tensor": [[3.72, 0, -0.32], [0, 3.64, 0], [0.28, 0, 3.61]]}, {"site": "O1", "mean": -2.13, "tensor": [[-2.21, 0, -0.1], [0, -3.24, 0], [0.02, 0, -0.93]]}, {"site": "O2", "mean": -2.19, "tensor": [[-2.71, 0, -0.46], [0, -1.74, 0], [-0.7, 0, -2.11]]}, {"site": "O3", "mean": -1.89, "tensor": [[-1.19, 0, 0.96], [0, -1.15, 0], [0.78, 0, -3.34]]}]}, "structure": {"cell": {"a": 14.31, "b": 3.574, "c": 5.254}, "sites": [["Cd", "4c", 0.1802, 0.25, 0.127], ["V", "4c", 0.4186, 0.25, 0.0807], ["O", "4c", 0.056, 0.25, 0.4556], ["O", "4c", 0.3071, 0.25, 0.8874], ["O", "4c", 0.3889, 0.25, 0.3878]], "relaxed_in": "r²SCAN+U (U = 1 eV on V)", "starting_structure": "a measured one from the Crystallography Open Database"}, "ground_state": {"method": "r²SCAN+U", "program": "dft", "energy_above_hull_meV_per_atom": 0, "magnetic_order": "ferromagnetic"}, "notes_on_the_results": {"notes": ["Where the gap without exact exchange is narrow or closed, as it is here, HSE06's electronic permittivity can be far off."]}, "run_times": {"this_property": ["HSE06 single point (20 atoms, 16 k-points, spin-polarised): 2.0 min on 16 vCPUs (AMD EPYC).", "HSE06 DFPT permittivity and Born charges with their ground state (20 atoms, 16 k-points, further k-points of its own for the field's response, spin-polarised): 5.5 min on 32 vCPUs (AMD EPYC).", "Together these used 3.5 vCPU-hours."]}}